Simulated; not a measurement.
{"material": "amorphous Si₆₉Ca₃₁ oxynitride with 52% N", "nominal_atomic_percent": {"Ca": 13.24, "N": 29.79, "O": 27.5, "Si": 29.47}, "how_its_cells_were_made": "The learned potential PET-MAD-S 1.6 cooled 6 melts of about 101 atoms (starting temperature 3700 to 4200 K) at 81 to 92 K/ps, with its pressure corrected to DFT's, to 45% of their starting temperature, and then to 300 K in a few ps. VASP, in r²SCAN+rVV10 without spin, then relaxed each glass's atoms and volume at 0 K. Springs kept the hot anions from pairing. So fast a quench leaves more disorder than a real glass has, and the composition may really crystallise or unmix.", "cell": "Number 1 of 6. One cell's values scatter about the glass's.", "atoms_in_the_cell": {"Ca": 13, "N": 30, "O": 28, "Si": 30}, "structure": {"method": "A learned potential's quench, last relaxed in r²SCAN+rVV10 by our DFT code.", "cubic_cell_side_angstrom": 11.02, "positions_angstrom": {"Ca": [[2.64, 6.6, 10.38], [7.97, 10.74, 1.45], [1.1, 3.71, 1.4], [8.36, 5.44, 1.59], [2.49, 10.07, 1.58], [6.43, 7.15, 10.3], [9.4, 9.95, 9.29], [5.4, 0.27, 3.96], [10.24, 4.13, 5.47], [7.84, 6.3, 6.77], [0.49, 4.17, 8.91], [7.27, 9.9, 6.83], [3.47, 8.63, 6.81]], "N": [[3.24, 4.19, 4.93], [3.37, 1.18, 5.1], [0.78, 0.14, 5.96], [4.76, 3.5, 9.49], [9.89, 1.56, 4.6], [3.4, 4.89, 7.63], [7.02, 7.69, 4.73], [10.7, 10.28, 2.85], [7.37, 2.69, 8.73], [6.23, 1.65, 0.13], [3.45, 0.15, 10.57], [4.66, 0.03, 1.82], [10.2, 8.73, 0.24], [8.86, 0.91, 10.6], [0.02, 6.59, 9.5], [3.16, 10.88, 7.73], [1.95, 5.47, 2.66], [2.0, 6.33, 5.43], [2.32, 9.92, 3.98], [10.62, 5.92, 1.23], [6.21, 5.52, 8.39], [9.51, 10.49, 6.76], [2.62, 2.39, 9.05], [4.39, 6.5, 3.59], [5.45, 2.57, 4.18], [10.43, 6.32, 6.71], [5.01, 6.92, 6.33], [4.53, 2.37, 6.85], [0.69, 8.06, 2.53], [0.18, 8.54, 5.21]], "O": [[4.55, 6.14, 0.59], [10.4, 1.74, 1.81], [7.18, 10.94, 8.83], [8.79, 8.38, 2.58], [6.41, 9.46, 2.81], [6.53, 7.02, 2.09], [7.62, 0.72, 3.44], [4.06, 7.28, 8.75], [3.68, 2.5, 0.79], [4.25, 8.42, 1.64], [7.64, 1.67, 6.03], [1.09, 3.92, 6.69], [6.33, 3.98, 2.14], [6.41, 5.16, 4.62], [8.42, 3.07, 1.09], [0.31, 8.77, 7.84], [8.06, 3.35, 3.95], [10.71, 6.06, 4.04], [6.41, 9.37, 0.25], [8.39, 4.16, 6.7], [5.23, 10.58, 6.16], [8.52, 6.63, 10.81], [8.84, 7.94, 8.19], [2.27, 4.44, 10.65], [10.72, 3.07, 10.68], [1.26, 1.36, 3.5], [6.82, 4.4, 10.78], [9.84, 2.13, 7.25]], "Si": [[6.81, 3.15, 0.81], [3.36, 3.3, 10.41], [0.32, 6.83, 5.42], [0.53, 6.34, 2.56], [2.92, 5.64, 4.0], [6.35, 4.08, 9.23], [3.0, 0.72, 9.1], [10.73, 0.94, 3.19], [4.83, 6.86, 1.98], [4.12, 0.67, 6.61], [2.34, 4.83, 6.27], [4.54, 1.06, 0.51], [7.38, 1.22, 9.75], [5.4, 9.59, 1.46], [10.97, 9.66, 6.48], [10.24, 0.89, 6.2], [5.65, 6.63, 4.83], [7.29, 8.11, 3.16], [0.83, 9.2, 3.79], [10.39, 7.32, 8.1], [6.45, 3.78, 3.78], [10.28, 8.85, 1.89], [10.12, 6.97, 10.91], [9.63, 2.17, 0.38], [3.83, 3.28, 8.06], [1.97, 0.4, 4.69], [8.22, 2.68, 7.24], [8.19, 1.79, 4.46], [4.13, 2.75, 5.14], [4.72, 6.12, 7.78]]}}, "density": {"method": "The volume that VASP's r²SCAN+rVV10 gave after the learned potential's quench.", "known_error": "It was 4% from the measured density (root mean square) in 45 oxide glasses and dense films.", "g_per_cm3": 2.77}, "thermal_conductivity": {"method": "Calculated by the harmonic theory of Allen and Feldman, in r²SCAN+rVV10 without spin, by our plane-wave PAW DFT code. That relaxed the cell's atoms again at its volume, to 0.003 eV/Å, and found its force constants by perturbation theory, at 500 eV and Γ. They were interpolated to 4×4×4 wavevectors, with the long-ranged forces of the Born charges. A mode's diffusivity sums its couplings to the others by the heat flux, and we gave that sum's delta function a Gaussian's standard deviation of 1.5 meV, which is four spacings of the lower half of the modes. The modes have Bose–Einstein statistics, and the structure is frozen at every temperature. Anharmonicity, the long free paths of sound waves, any electrons' heat and a film's interfaces are left out.", "known_error": "It usually reads low, and it failed its check on films. For about 55 bulk oxide glasses at room temperature, it gave a median 0.8 of the measured value, and 0.65 to 1.1 for eight in ten. About a quarter of those were measured as diffusivities, which we multiplied by our own heat capacities. For 19 oxide and nitride films the median was 0.8 too, but that range was 0.5 to 1.6, and it predicted the changes between one laboratory's films no better than assuming none. In–Zn and In–Ga–Zn oxides read 0.45 to 0.75, and no oxide of Hf or Zr could be checked. Other temperatures are nearly unchecked, and the cold values can be much lower still, as Si₃N₄'s was at 100 K.", "at_300_k_w_per_m_k": 0.842, "along_x_y_and_z_at_300_k_w_per_m_k": [0.701, 0.818, 1.0], "by_temperature_w_per_m_k": {"100 K": 0.411, "150 K": 0.578, "200 K": 0.695, "250 K": 0.779, "300 K": 0.842, "400 K": 0.926, "500 K": 0.977, "600 K": 1.01}}, "dielectric_response": {"method": "Perturbation theory in r²SCAN+rVV10 by our DFT code, on a shifted 2×2×2 mesh, with the ions' part from the harmonic modes at Γ. One soft mode can dominate that part in a cell.", "known_error": "These weren't themselves checked against measurements. In 356 oxide cells both constants were a median 2% above those of a method in VASP, whose static constant erred by about 25% against measured oxides. That one was 1.6 to 1.8 times too high for five of nine films with much La or Zr, and only 0.4 to 0.6 of the four highest measured constants, those of Nb₂O₅, SrTa₂O₆, LaLuO₃ and a bismuth borate.", "electronic_dielectric_constant": 3.24, "static_dielectric_constant": 9.61, "mean_born_charges_e": {"Ca": 2.44, "N": -2.24, "O": -1.93, "Si": 2.98}}, "run_times": ["r²SCAN+rVV10 relaxation, perturbation theory with a field and Allen–Feldman sums in our DFT code (101 atoms): 476 s on 16 vCPUs (AMD EPYC)."]}